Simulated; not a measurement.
{"formula": "Cs2AgBiBr6", "space_group": "Fm-3m", "property": "the electronic and static permittivities, Born charges and optical vibrations at Γ", "method": {"name": "the dielectric response, starting from the crystal as relaxed in r²SCAN+D4", "program": "our DFT code", "run_in": "r²SCAN+D4", "as_run": ["Our DFT code calculated the response to a field by perturbation theory in r²SCAN, and the vibrations at Γ from displacements in r²SCAN+D4, for the relaxed crystal."], "by_quantity": ["birefringence: r²SCAN, of the electrons alone, at long wavelengths; in size", "electronic permittivity: r²SCAN", "refractive index: r²SCAN, of the electrons alone, at long wavelengths"], "in_general": "Perturbation theory gives the electronic permittivity and, except in most magnets, the Born charges. Where it can't take the ground state's functional, another stands in. Harmonic vibrations give the ions' part. Against measurements, r²SCAN's electronic permittivity was typically 5% off (HSE06's 2%), at worst 31% high or 66% low, and the top frequency 3%. Across 120 crystals, r²SCAN's static permittivity was typically 4% off below 20, and 21% above. Our DFT code gives the electrons' response and force constants. A repeat uses VASP. Our own scripts take slopes where runs give only forces or Berry phases, impose symmetry and sum rules, find the modes, and apply Gonze and Lee's formulas."}, "notes": ["Our DFT code calculated the response to a field by perturbation theory in r²SCAN, and the vibrations at Γ from displacements in r²SCAN+D4, for the relaxed crystal."], "caution": "Some of these results are doubtful; see the notes after them.", "structure": {"cell": {"a": 11.293}, "sites": [["Cs", "8c", 0.25, 0.25, 0.25], ["Ag", "4a", 0, 0, 0], ["Bi", "4b", 0.5, 0.5, 0.5], ["Br", "24e", 0.2478, 0, 0]], "relaxed_in": "r²SCAN+D4", "starting_structure": "a calculated one from the Materials Project"}, "values": {"electronic_permittivity": "4.53 (in r²SCAN)", "static_permittivity": 12.0, "refractive_index": "2.129 (in r²SCAN)", "birefringence": "0 (in r²SCAN)", "lowest_optical_vibration_at_Γ_in_cm⁻¹": -14, "highest_vibration_at_Γ_without_the_longitudinal_shift_in_cm⁻¹": 178, "highest_vibration_at_Γ_with_the_longitudinal_shift_in_cm⁻¹": 178}, "notes_on_the_results": {"notes": ["Electronic permittivity ε∞, with the ions held: 4.53. Well below the gap and above the vibrations, the mean gives a refractive index of 2.129.", "Born charges in e, as means over directions: Cs +1.32, Ag +1.76, Bi +4.80, Br −1.53 (principal values −3.07, −0.76 and −0.76).", "Static permittivity, with the ions free and the cell held: 12.0. Of the 7.46 that the ions add to the mean, 3.26 comes from the vibration at 55 cm⁻¹ (kinetic energy 65% Br and 24% Ag), 2.27 from that at 143 cm⁻¹ (71% Br and 28% Bi) and 1.93 from that at 37 cm⁻¹ (72% Cs and 10% Bi). No mean frequency of the polar vibrations is given, since the lowest vibration came out imaginary.", "Optical vibrations at Γ, without the longitudinal shift, in cm⁻¹: 14i (×3), 36 (×3), 37* (×3), 45 (×3), 55* (×3), 70 (×3), 99* (×3), 136 (×2), 143* (×3), 178. Those marked * are infrared-active. The lowest one's kinetic energy is 100% Br, and the highest one's 100% Br. With the field that a long polar wave brings, the highest frequency in any direction is 178 cm⁻¹.", "The lowest frequency is too near zero to tell whether the crystal would distort, since for such a vibration a real one under 20 cm⁻¹ can't be told from an imaginary one."], "on_the_method": {"caveats": ["No mean frequency of the polar vibrations is given, since the lowest vibration came out imaginary.", "The lowest frequency is too near zero to tell whether the crystal would distort, since for such a vibration a real one under 20 cm⁻¹ can't be told from an imaginary one."]}}, "run_times": {"this_calculation": ["Our DFT code, r²SCAN+D4 finite-difference Γ-point phonons with their ground state (10 atoms, 4×4×4 k-mesh): 25 s on 16 vCPUs (Intel Xeon).", "Our DFT code, r²SCAN DFPT permittivity and Born charges with their ground state (10 atoms, 4×4×4 k-mesh, 4×4×4 k-mesh for the field's response in a reduced basis): 87 s on 16 vCPUs (AMD EPYC).", "Together these used 30 vCPU-minutes."]}}